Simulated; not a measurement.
{"fragment": "CH2CN", "formula": "C2H2N", "face": "RuAl(100)", "about": "Part of a network of reactions for the thermal atomic layer deposition of RuAl on itself. The slab was cut from the crystal at rev-vdW-DF2's lattice (a = 2.993 Å), and is 8.8 Å thick, with its lowest 57% of atoms held and Al outermost. In rev-vdW-DF2 it had the lowest surface energy of 8 endings of 5 low-index faces that aren't polar, each in its smallest cell, at chemical potentials midway between those of the film's equilibria with its two neighbouring solids. In rev-vdW-DF2's tests of this slab with Cl, CO and an adatom, a finer k-mesh than the energies' moved an energy of adsorption by up to 0.02 eV (0.9%), a wider cell (where the site was the same) by 0.02 eV (0.9%), and more held layers by 0.02 eV (1.2%), where the percentages are of those energies' mean size.", "method": "Plane-wave PAW DFT. rev-vdW-DF2 made the structures and vibrations, from starts that learned potentials proposed, and r²SCAN+rVV10, optB88-vdW and RPBE are single points on those structures. optB88-vdW is close kin to rev-vdW-DF2, so their agreement shows little, and RPBE has no dispersion, so it binds large fragments too weakly. A star marks what is adsorbed. Each fragment is alone in its cell on a clean face, where a film that grows is crowded and rough. Energies are electronic, with no zero-point energy unless they say so. The slab is Al48Ru36, with its lowest 48 atoms held, in a cell of 1.07 nm² by 25 Å, with a dipole correction. Its k-mesh is 2×2 shifted for structures and 3×3 for energies, which are extrapolated from a Gaussian smearing of 0.2 eV. Each energy had a search for lower electronic states. rev-vdW-DF2's also tested for a magnet, and the other methods have spin only where it found one. Free molecules and solids were relaxed in rev-vdW-DF2 too, in cells and meshes of their own, and each method has one cutoff for them and the slab. Atoms count as bonded within 1.22 times the sum of their covalent radii plus 0.1 Å, and hollows of different stacking aren't told apart. Wavenumbers are with the slab held still, so by the reduced mass the stretch of a bond to one of its atoms is too low, by up to about half where that atom is much the lighter.", "search": "The learned potential PET-MAD relaxed 112 starts, which were made by docking it at random sites. It then tried 64 changes to the lowest. Another learned potential relaxed 144 more starts. DFT relaxed 2 of the proposed structures.", "known_errors": ["Against 9 binding energies of H, O and small molecules on Ru, Rh and Ir, derived from measurements, the mean absolute error was 0.33 eV (29% of the mean size) in rev-vdW-DF2, 0.49 (43%) in r²SCAN+rVV10, 0.33 (29%) in optB88-vdW and 0.29 (25%) in RPBE. In rev-vdW-DF2, all of them were too strong. RPBE's error is mostly that of NH₃ and two alkanes, which it binds too weakly or not at all. In rev-vdW-DF2, 7 differences between them of over 0.2 eV (0.61 on average) were 25% off, and 100% had the right sign. So rev-vdW-DF2 missed our pass mark (0.2 eV and 25%, with differences under 50% off and 85% right in sign). Trends between faces are barely tested. No measured case had a halogen, a precursor or a large ligand, or was on Mo or a compound.", "A random 75 early fragments were searched again, about three times as hard and from another seed. In rev-vdW-DF2 that found a state over 0.1 eV lower (3% of a mean formation energy) in 6 of them, by at most 0.8 eV. The larger ones among them had had about 50 to 65 starts on PET-MAD, where later ones have 112."], "formation_energy_eV": {"reaction": "2 CH4(g) + NH3(g) → CH2CN* + 4.5 H2(g)", "rev-vdW-DF2": 2.14, "r²SCAN+rVV10": 2.61, "optB88-vdW": 1.99, "RPBE": 3.08, "range": "1.09 eV, 44% of their mean size (0.62 eV without RPBE)", "signs": "agree"}, "in_rev-vdW-DF2": {"bonded": "C to 1 Al; C to 2 Al; N to 2 Al and 1 Ru", "bonds_to_the_slab_Å": {"C1–Al(s)": [2.13], "C4–Al(s)": [2.06, 2.4], "N5–Al(s)": [1.91, 1.95], "N5–Ru(s)": [2.44]}, "own_bonds_Å": {"C1–H2": 1.1, "C1–H3": 1.09, "C1–C4": 1.42, "C4–N5": 1.38}, "bader_charge_e": -2.36, "bader_charges_e": {"C1": -0.5, "H2": 0.01, "H3": 0.01, "C4": -0.21, "N5": -1.67}, "work_function_eV": {"clean": 3.36, "with_it": 3.68}, "d_band_centre_of_the_bonded_atoms_when_clean_eV": -1.24, "largest_move_of_a_slab_atom_Å": 0.17, "wavenumbers_cm-1": "222 268 299 338 422 532 646 721 782 985 1128 1260 1408 2976 3064", "poses_and_their_eV_above_it_on_the_structures_mesh": [["C to 1 Al; C to 2 Al; N to 2 Al and 1 Ru", 0.0], ["C to 1 Al; N to 1 Al", 0.07]], "structure_Å": "C1 0.00 0.00 2.13; H2 -0.94 -0.25 2.64; H3 0.91 -0.39 2.60; C4 0.09 1.25 1.46; N5 -1.06 1.87 1.03; Al(s) -0.04 -0.75 0.14; Al(s) 1.59 1.81 0.16; Ru(s) -0.51 1.41 -1.30; Al(s) -0.96 3.51 0.05; Al(s) -2.58 1.05 0.13"}, "run_times": ["a search for a fragment's poses with the learned potential PET-MAD (89 atoms): 411 s on 16 vCPUs (Intel Xeon).", "relaxations with a learned potential, and not DFT (89 atoms): 14 s on one shared H100.", "rev-vdW-DF2 relaxation of a slab, 3 runs (84 to 89 atoms): 28 to 229 s each on 16 vCPUs (AMD EPYC, Intel Xeon).", "rev-vdW-DF2 single point on a slab, with a search for lower electronic states, 4 runs (84 to 89 atoms): 19 to 687 s each on 16 vCPUs (AMD EPYC, Intel Xeon).", "r²SCAN+rVV10 single point on a slab, with a search for lower electronic states, 2 runs (84 to 89 atoms): 89 to 255 s each on 16 vCPUs (AMD EPYC, Intel Xeon).", "optB88-vdW single point on a slab, with a search for lower electronic states, 2 runs (84 to 89 atoms): 42 s each on 16 vCPUs (AMD EPYC).", "RPBE single point on a slab, with a search for lower electronic states, 2 runs (84 to 89 atoms): 21 to 25 s each on 16 vCPUs (AMD EPYC).", "rev-vdW-DF2 force constants of an adsorbate by finite differences in the DFT code (89 atoms): 332 s on 16 vCPUs (AMD EPYC)."]}